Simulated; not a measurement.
{"formula": "BaS4O13", "space_group": "C2/c", "property": "Bader charges", "method": {"name": "r²SCAN, with Bader's analysis of the density", "program": "our DFT code", "known_error": "In our tests on over 100 crystals, our DFT code's and VASP's mean charges of an element differed by 0.01 e in the median, and by about 0.3 e at most, in perchlorates, where our DFT code's match a calculation with all the electrons."}, "notes": ["Sites are numbered by element in the order of the structure's list, and are given only where an element's atoms differ by 0.05 e or more.", "A Bader charge is not an oxidation state: in a salt it's usually smaller, and in an alloy it also counts how the atoms share the space.", "Our own script averages the atoms' charges, and gives any maximum of the density on a bond between two like atoms of a non-metal or metalloid to those atoms.", "The remaining notes are on the crystal's structure and ground state.", "The gap in r²SCAN is typically 20 to 30% too narrow, by our tests."], "values": {"mean_charges_e": {"Ba": 1.79, "S": 3.92, "O": -1.34}, "charges_of_unlike_sites_e": {"S1": 3.97, "S2": 3.86, "O1": -1.28, "O2": -1.37, "O3": -1.37, "O4": -1.24, "O5": -1.37, "O6": -1.37, "O7": -1.37}, "mean_basin_volumes_Å3": {"Ba": 23.9, "S": 4.1, "O": 16.6}}, "structure": {"cell": {"a": 9.312, "b": 11.847, "c": 9.63, "beta": 98.3}, "sites": [["Ba", "4e", 0, 0.1968, 0.25], ["S", "8f", 0.0964, 0.3274, 0.8821], ["S", "8f", 0.243, 0.0446, 0.5755], ["O", "4e", 0, 0.6092, 0.25], ["O", "8f", 0.0024, 0.2603, 0.9527], ["O", "8f", 0.1292, 0.0152, 0.1293], ["O", "8f", 0.1399, 0.4313, 0.9713], ["O", "8f", 0.157, 0.3938, 0.3257], ["O", "8f", 0.2097, 0.0919, 0.4377], ["O", "8f", 0.2152, 0.2743, 0.8302]], "relaxed_in": "r²SCAN", "starting_structure": "a calculated one from the Materials Project"}, "ground_state": {"method": "r²SCAN", "program": "our DFT code", "energy_above_hull_meV_per_atom": 0, "magnetic_order": "none"}, "notes_on_the_results": {"notes": ["The basins leave out 3% of the cell, where the density is under 0.001 electrons per bohr³."]}, "run_times": {"this_property": ["Our DFT code, r²SCAN single point with Bader charges (36 atoms, 75 k-points): 25 s on 16 vCPUs (AMD EPYC)."]}}